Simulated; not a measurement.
{"material": "amorphous Hf₄₈Zr₂₉La₂₃ oxide", "family": "amorphous high-κ oxides", "design": {"base": "Hf", "second": "Zr", "second_percent": 29, "third": "La", "third_percent": 23, "fourth": null, "fourth_percent": 0, "nitrogen": 0}, "nominal_atomic_percent": {"Hf": 16.64, "La": 7.97, "O": 65.34, "Zr": 10.05}, "method": "One cell of this glass, which learned potentials quenched from the melt and DFT then relaxed. One cell's values scatter about the glass's. Springs kept the hot anions from pairing. So fast a quench leaves more disorder than a real glass has, and the composition may really crystallise or unmix. VASP then calculated the cells in r²SCAN+rVV10 at one k-point, without spin. A cell counts as relaxed if no force is over 0.15 eV/Å. A learned potential proposes how the ions follow a strain or a field, and directions in which it slides are pinned. That can leave one cell's modulus a fifth too high. The moduli are Voigt's averages, an upper bound. Neighbours are counted within 1.32 times the cation's usual distance to its three nearest anions, and their means are over the cations. The mean bond length averages each kind of bond's median. The formation energy is from the elements' crystals and molecules, whose runs had their own cutoff and k-meshes, with no correction. The electrons' responses are plain r²SCAN's. The spectrum is of independent electrons on a finer mesh, with the empty bands raised by HSE06's shift. Tauc's line is fitted where α is 30,000 to 200,000 per cm, and no gap is given where it ends well below the cells' lowest transitions. The index is at 633 nm, from ε∞ in a finite field, with that spectrum's dispersion.", "check_against_measurements": {"summary": "Against measurements on dense films and bulk glasses of oxides and oxynitrides, this method's mean error, and its root-mean-square error in a change, were: density 1% low and 5% (45 cases); Young's modulus 18% low and 21% (29 cases); index 1% high and 3% (34 cases); dielectric constant κ 3% low and 37% (76 cases); Tauc gap 13% low and 23% (31 cases, and 1 with no value). Over amorphous materials of all sorts, they were 1% high and 2% for 50 bond lengths, and 1% high and 13% for 53 coordination numbers. No formation energy or thermal conductivity was compared.", "properties": {"density": {"bar": "met", "least_change_taken_as_resolved": "12%"}, "Young's modulus": {"bar": "missed, with an error in a change of 21% (23% among films), against a bar of 11% and 64% for predicting no change", "least_change_taken_as_resolved": "26%"}, "refractive index": {"bar": "missed, with an error in a change of 4.1% among films, against a bar of 3.5% and 19% for predicting no change", "least_change_taken_as_resolved": "7%"}, "dielectric constant κ": {"bar": "missed, with an error in a change of 37% (45% among films), against a bar of 15% and 90% for predicting no change", "least_change_taken_as_resolved": "57%"}, "Tauc gap": {"bar": "missed, with an error in a change of 23%, against a bar of 9% and 39% for predicting no change", "least_change_taken_as_resolved": "26%"}, "mean bond length": {"bar": "missed, with an error in a change of 2.7% among films, against a bar of 2% and 22% for predicting no change", "least_change_taken_as_resolved": "4%"}, "mean coordination number": {"bar": "missed, with an error in a change of 13% (15% among films), against a bar of 10% and 69% for predicting no change", "least_change_taken_as_resolved": "17%"}}}, "atoms_in_the_cell": {"Hf": 16, "La": 8, "O": 64, "Zr": 10}, "density_g_per_cm3": 7.588, "youngs_modulus_gpa": 126.423, "mean_coordination": 6.647, "mean_bond_length_angstrom": 2.226, "formation_energy_ev_per_atom": -3.741, "static_dielectric_constant": 23.788, "refractive_index": 2.117, "tauc_gap_ev": 5.21, "bulk_modulus_gpa": 122.178, "shear_modulus_gpa": 47.616, "electronic_dielectric_constant": 4.345, "hse06_gap_between_levels_at_gamma_ev": 5.018, "failures": [], "structure_from_the_learned_potential": {"cubic_cell_side_angstrom": 10.917, "positions_angstrom": {"Hf": [[4.23, 1.057, 8.028], [9.62, 3.874, 6.635], [4.691, 1.367, 3.041], [9.234, 5.767, 3.379], [6.677, 10.031, 8.699], [1.153, 0.011, 8.241], [2.493, 3.7, 9.972], [0.024, 0.827, 4.848], [7.337, 4.564, 0.905], [9.419, 5.582, 9.462], [6.824, 3.395, 8.041], [8.832, 1.711, 9.871], [10.001, 8.987, 2.982], [7.207, 6.684, 6.92], [3.45, 9.451, 10.279], [10.742, 3.53, 0.885]], "La": [[1.449, 0.578, 1.45], [3.876, 4.755, 2.44], [9.957, 9.314, 10.215], [5.167, 6.366, 9.872], [7.242, 10.539, 5.213], [3.888, 4.548, 6.388], [1.432, 6.713, 8.283], [1.188, 6.743, 0.966]], "O": [[5.393, 5.356, 4.395], [0.332, 10.555, 6.369], [5.511, 10.585, 7.009], [10.235, 4.805, 4.826], [0.368, 8.984, 8.327], [3.621, 1.826, 1.442], [2.365, 1.489, 7.657], [3.155, 9.748, 1.35], [3.152, 9.817, 8.012], [9.987, 1.338, 0.708], [9.264, 9.205, 4.9], [9.25, 3.677, 10.318], [5.206, 2.583, 7.088], [0.045, 8.903, 1.227], [5.351, 8.547, 10.819], [6.697, 1.552, 3.623], [3.524, 4.984, 0.129], [0.752, 4.884, 10.435], [4.897, 10.856, 9.664], [4.164, 10.719, 4.08], [8.267, 10.154, 2.326], [2.77, 7.595, 10.153], [0.457, 7.432, 6.134], [2.903, 7.016, 2.71], [0.098, 2.607, 5.832], [1.724, 10.522, 10.177], [5.654, 3.344, 1.702], [7.773, 4.33, 3.012], [6.317, 3.852, 10.065], [8.185, 5.029, 7.843], [10.544, 7.108, 10.038], [1.367, 9.096, 3.685], [1.288, 4.425, 2.185], [4.466, 2.972, 4.235], [8.271, 7.527, 2.775], [7.559, 3.481, 5.955], [8.963, 1.104, 4.628], [7.656, 6.059, 10.392], [10.668, 5.013, 7.855], [7.72, 10.021, 10.443], [8.213, 10.074, 7.39], [10.861, 7.002, 3.213], [6.093, 8.131, 8.169], [5.561, 8.648, 2.874], [8.779, 2.564, 7.989], [8.855, 7.465, 7.784], [1.285, 2.424, 0.015], [9.482, 5.213, 1.408], [10.204, 2.837, 2.799], [7.92, 6.237, 5.037], [6.02, 5.983, 1.718], [10.297, 0.553, 9.067], [6.854, 1.427, 9.182], [10.557, 0.062, 2.975], [5.799, 5.285, 7.598], [2.176, 5.102, 4.751], [5.747, 0.313, 1.441], [7.663, 2.168, 0.801], [2.567, 4.56, 8.217], [1.6, 1.744, 3.845], [3.329, 8.082, 5.124], [6.13, 8.033, 5.557], [4.063, 2.396, 9.617], [3.701, 6.938, 7.53]], "Zr": [[6.521, 3.519, 4.314], [1.565, 7.12, 4.528], [4.381, 8.591, 6.766], [6.422, 6.967, 3.649], [9.967, 8.837, 6.753], [3.416, 9.043, 3.204], [6.554, 9.486, 1.241], [8.766, 1.297, 2.462], [5.53, 2.006, 0.113], [0.87, 3.625, 4.042]]}}, "structure_relaxed_by_dft": {"cubic_cell_side_angstrom": 10.891, "positions_angstrom": {"Hf": [[4.235, 1.093, 8.008], [9.598, 3.816, 6.629], [4.673, 1.389, 3.042], [9.232, 5.74, 3.388], [6.58, 9.924, 8.777], [1.152, 0.017, 8.224], [2.443, 3.691, 9.936], [0.042, 0.775, 4.828], [7.341, 4.519, 0.89], [9.425, 5.529, 9.446], [6.81, 3.387, 8.042], [8.752, 1.622, 9.864], [9.986, 8.956, 2.97], [7.205, 6.647, 6.902], [3.446, 9.445, 10.228], [10.679, 3.479, 0.874]], "La": [[1.425, 0.547, 1.429], [3.852, 4.749, 2.434], [9.922, 9.267, 10.174], [5.18, 6.318, 9.863], [7.215, 10.525, 5.265], [3.876, 4.53, 6.374], [1.432, 6.695, 8.247], [1.199, 6.694, 0.95]], "O": [[5.381, 5.366, 4.405], [0.344, 10.511, 6.372], [5.517, 10.544, 7.063], [10.221, 4.778, 4.84], [0.38, 8.959, 8.31], [3.596, 1.827, 1.428], [2.36, 1.494, 7.623], [3.21, 9.745, 1.324], [3.169, 9.786, 8.016], [9.94, 1.354, 0.725], [9.265, 9.221, 4.893], [9.164, 3.64, 10.304], [5.206, 2.585, 7.039], [0.049, 8.877, 1.213], [5.534, 8.669, 10.566], [6.677, 1.558, 3.658], [3.454, 4.978, 0.134], [0.683, 4.836, 10.39], [4.853, 0.025, 9.686], [4.235, 10.678, 4.096], [8.245, 10.118, 2.322], [2.838, 7.566, 10.142], [0.459, 7.413, 6.116], [2.904, 7.018, 2.707], [0.097, 2.556, 5.806], [1.718, 10.473, 10.154], [5.625, 3.312, 1.76], [7.711, 4.389, 3.013], [6.24, 3.895, 10.075], [8.179, 4.994, 7.83], [10.554, 7.079, 10.0], [1.357, 9.125, 3.662], [1.271, 4.392, 2.175], [4.438, 2.982, 4.245], [8.28, 7.501, 2.768], [7.556, 3.47, 5.955], [8.95, 1.103, 4.635], [7.663, 6.048, 10.368], [10.652, 4.964, 7.836], [7.772, 10.259, 10.412], [8.172, 9.976, 7.464], [10.859, 6.986, 3.202], [6.075, 8.042, 8.094], [5.552, 8.614, 2.79], [8.76, 2.518, 7.998], [8.857, 7.397, 7.78], [1.263, 2.387, 0.002], [9.457, 5.179, 1.407], [10.148, 2.843, 2.816], [7.919, 6.224, 5.019], [5.975, 5.974, 1.662], [10.285, 0.538, 9.064], [6.754, 1.512, 9.163], [10.507, 0.069, 2.951], [5.796, 5.26, 7.593], [2.176, 5.087, 4.725], [5.747, 0.353, 1.467], [7.622, 2.205, 0.82], [2.543, 4.555, 8.186], [1.608, 1.706, 3.82], [3.303, 8.109, 5.093], [6.129, 8.036, 5.499], [4.033, 2.445, 9.567], [3.672, 6.901, 7.432]], "Zr": [[6.492, 3.528, 4.325], [1.573, 7.1, 4.515], [4.384, 8.568, 6.717], [6.421, 6.936, 3.594], [9.932, 8.805, 6.753], [3.421, 9.038, 3.19], [6.565, 9.525, 1.242], [8.726, 1.296, 2.491], [5.472, 2.028, 0.112], [0.869, 3.589, 4.034]]}}, "run_times": ["melt and quench on the learned potential PET-MAD-S 1.6 (with VASP's single points, to correct its pressure), 6 runs (98 to 101 atoms): 4,096 to 18,028 s each on 4 vCPUs (AMD EPYC, Intel Xeon).", "r²SCAN+rVV10 relaxation in VASP, 6 runs (98 to 101 atoms): 769 to 5,463 s each on 16 vCPUs (AMD EPYC, Intel Xeon).", "r²SCAN response to a field in VASP, 4 runs (98 to 101 atoms): 1,877 to 3,879 s each on 16 vCPUs (AMD EPYC, Intel Xeon).", "r²SCAN+rVV10 force constants in VASP, 4 runs (98 to 101 atoms): 734 to 1,365 s each on 16 vCPUs (AMD EPYC, Intel Xeon).", "r²SCAN+rVV10 elastic constants in VASP, 6 runs (98 to 101 atoms): 1,213 to 2,364 s each on 16 vCPUs (AMD EPYC, Intel Xeon).", "HSE06 levels in VASP, 4 runs (98 to 101 atoms): 311 to 675 s each on 16 vCPUs (AMD EPYC, Intel Xeon).", "r²SCAN optical spectrum in VASP, 4 runs (98 to 101 atoms): 1,131 to 2,280 s each on 16 vCPUs (AMD EPYC, Intel Xeon)."]}